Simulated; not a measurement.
{"formula": "Sr2(OH)2BrCl", "space_group": "P3m1", "property": "effective masses", "method": {"name": "r²SCAN without spin–orbit coupling or phonons, as the bare bands' conductivity masses, averaged over each edge's carriers at 300 K", "program": "The DFT code and BoltzTraP2 26.3.1", "known_error": "We have no test on bands as narrow as its holes', whose masses depend strongly on the functional, and whose real carriers often hop as small polarons, while in our tests the electrons' masses of 12 semiconductors were 8% off HSE06's."}, "notes": ["A carrier's mass is the harmonic mean over directions.", "The distance to the next band is the least at one k-point, among the states within 0.1 eV of the edge.", "Values are capped at 50 mₑ. A heavier mass is only rough, and the interpolation's noise can make it far too light.", "The remaining notes are on the crystal's structure and ground state.", "The gap in r²SCAN is typically 20 to 30% too narrow, by our tests."], "values": {"electron_mass_mₑ": 0.41, "electron_masses_by_direction_mₑ": {"in the ab plane": 0.41, "along c": 0.4}, "electron_density_of_states_mass_mₑ": 0.4, "effective_density_of_conduction_states_at_300_K_per_cm3": 6.3e+18, "conduction_bottom_at": "Γ", "distance_to_the_next_conduction_band_eV": 0.98, "hole_mass_mₑ": 3.1, "hole_masses_by_direction_mₑ": {"in the ab plane": 2.1, "along c": "over 50"}, "hole_density_of_states_mass_mₑ": 6.0, "effective_density_of_valence_states_at_300_K_per_cm3": 3.7e+20, "valence_top_at": "Γ", "distance_to_the_next_valence_band_eV": 0.0}, "structure": {"cell": {"a": 4.174, "c": 10.26}, "sites": [["Sr", "1a", 0, 0, 0], ["Sr", "1b", "1/3", "2/3", 0.4827], ["O", "1c", "2/3", "1/3", 0.4204], ["O", "1c", "2/3", "1/3", 0.9373], ["H", "1c", "2/3", "1/3", 0.3263], ["H", "1c", "2/3", "1/3", 0.843], ["Br", "1a", 0, 0, 0.6833], ["Cl", "1b", "1/3", "2/3", 0.1813]], "relaxed_in": "r²SCAN", "starting_structure": "a calculated one from the Open Quantum Materials Database"}, "ground_state": {"method": "r²SCAN", "program": "dft", "energy_above_hull_meV_per_atom": 1, "magnetic_order": "none"}, "notes_on_the_results": {"notes": ["Holes, whose edge lies at Γ: 2.06 mₑ in the ab plane and 170 along c, with a harmonic mean of 3.07. Their density-of-states mass, with all bands and valleys, is 6.05 mₑ. Two bands meet at the edge, to within 5 meV."]}, "run_times": {"this_property": ["r²SCAN single point with band energies, 3 runs (8 atoms, 72 k-points): from 12 s (bands at 105 k-points) to 18 s (bands at 87 k-points) on 4 vCPUs, summing to 47 s.", "r²SCAN single point with band energies, 2 runs (8 atoms, 72 k-points, bands at 320 k-points): 5 s each on 16 vCPUs (AMD EPYC).", "BoltzTraP2, band interpolation and Boltzmann transport (8 atoms, 3 bands, 218 irreducible k-points): 5 s on 4 vCPUs (AMD EPYC).", "Together these used 6.1 vCPU-minutes."]}}